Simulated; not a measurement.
{"formula": "CdSiAs2", "space_group": "I-42d", "property": "point defect", "of": {"defect": "Al on Si's site"}, "method": {"name": "r²SCAN supercell at one k-point, searched from several starting structures in PBEsol, corrected for its size, and set against HSE06's band edges", "program": "VASP 6.6.1, with our DFT code for the band edges and the permittivity, and pydefect 0.10.1 for the correction", "known_error": "Twenty-four acceptors' levels were 0.26 eV from measured ones on average, and mostly too deep; formation energies were 0.5 eV off for Schottky and Frenkel pairs, nearly all in halides, and a like calculation of neutral oxygen vacancies was 0.8 eV off."}, "notes": ["Charges from +1 to −1 were calculated, in a supercell of 48 atoms whose images lie 10.8 Å apart. There, at one mean-value k-point, away from Γ, VASP relaxed six defect structures with PBEsol, and then, with r²SCAN, the best at each charge that the defect held. A relaxation stops, often at its first step in the second functional, once it is predicted to gain under 4 meV more in the first or 8 meV in the second, and that gain is counted. One that runs out of steps may have up to 50 meV left. The size correction (after Kumagai and Oba) uses a static permittivity of 13.5 to 14.1 by axis.", "Only the nearest neighbours are listed, so longer bonds may be left out."], "caution": "Some of these results are doubtful; see the notes after them.", "structure": {"cell": {"a": 5.918, "c": 10.937}, "sites": [["Cd", "4a", 0, 0, 0], ["Si", "4b", 0, 0, 0.5], ["As", "8d", 0.2905, 0.25, 0.125]], "relaxed_in": "r²SCAN", "starting_structure": "a calculated one from the Materials Project"}, "values": {"host_band_gap_eV": 1.43, "stable_charges": [0, -1], "transition_levels": [{"charges": "0/-1", "above_valence_band_eV": 0.02, "below_conduction_band_eV": 1.41, "kind": "shallow acceptor"}], "formation_energy_with_fermi_level_at_valence_band_top_eV": {"0": 0.75, "-1": 0.77}, "formation_energy_with_fermi_level_in_mid_gap_eV": 0.06, "growth_for_these_energies": {"favours_the_defect": "most", "chemical_potentials_from_elements_at_0_K_eV": {"Al": -1.15, "Si": -0.37}, "in_equilibrium_with": ["solid Cd₃As₂ from the Materials Project", "solid AlAs from the Materials Project", "solid CdAs₂ from the Materials Project"]}}, "ground_state": {"method": "r²SCAN", "program": "our DFT code", "energy_above_hull_meV_per_atom": 0, "magnetic_order": "none"}, "notes_on_the_results": {"notes": ["Aligned by the mean electrostatic potential, HSE06's valence-band top lies 0.20 eV below r²SCAN's, and its conduction-band bottom 0.15 eV above r²SCAN's, whose gap is 1.08 eV with the supercell's settings. Unless it is said below, a deep level stays put while those edges move, so its depth changes by that edge's shift.", "The level (0/−1) is shallow: no deeper state of its hole was found by a search that began in PBEsol, and a hydrogen-like model with a calculated band mass of 0.27 free-electron masses binds it by roughly 0.019 eV.", "At a charge of −1, it has 4 As at 2.42 Å, where Si had 4 As at 2.37 Å.", "With the Fermi level at the valence-band top, the formation energy is 1.25 eV at a charge of +1. By these runs that charge is never stable, and in a larger cell the defect may not keep it.", "With the Fermi level less than 0.66 eV below the conduction-band bottom its energy is below zero, so it would form until it had pushed the Fermi level back.", "The remaining notes are on the crystal's structure and ground state.", "At its size, the gap in r²SCAN is typically 20 to 40% too narrow, by our tests, and can be under half the real one."]}, "run_times": {"this_property": ["Our DFT code, r²SCAN single point (8 atoms, 75 k-points): 4 s on 4 vCPUs (AMD EPYC).", "Our DFT code, HSE06 single point with band energies (8 atoms, 75 k-points, bands at 4 k-points): 55 s on 16 vCPUs (Intel Xeon).", "Our DFT code, r²SCAN single point with band energies (8 atoms, 5×5×5 k-mesh, bands at 4 k-points): 9 s on 4 vCPUs (AMD EPYC).", "Our DFT code, r²SCAN DFPT Γ-point phonons, permittivity and Born charges with their ground state (8 atoms, 147 k-points, 147-point k-mesh for the density and further k-points of its own for the field's response): 3.1 min on 4 vCPUs (Intel Xeon 6975P-C).", "pydefect, finite-size charge corrections, 6 runs: 2 s each on 4 vCPUs, summing to 12 s.", "Its runs, timed or not, include those on the perfect crystal, and any on an element, but not those behind its hull of competing phases."]}}